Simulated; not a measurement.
{"formula": "Cu3Zn2Ga", "space_group": "Cmmm", "property": "Bader charges", "method": {"name": "r²SCAN, with Bader's analysis of the density", "program": "our DFT code", "known_error": "In our tests on over 100 crystals, our DFT code's and VASP's mean charges of an element differed by 0.01 e in the median, and by about 0.3 e at most, in perchlorates, where our DFT code's match a calculation with all the electrons."}, "notes": ["A Bader charge is not an oxidation state: in a salt it's usually smaller, and in an alloy it also counts how the atoms share the space.", "Our own script averages the atoms' charges, and gives any maximum of the density on a bond between two like atoms of a non-metal or metalloid to those atoms.", "Electrons between the atoms, as in an electride, count as an atom's unless the density has a maximum there."], "values": {"mean_charges_e": {"Cu": -0.18, "Zn": 0.19, "Ga": 0.15}, "mean_basin_volumes_Å3": {"Cu": 12.7, "Zn": 12.2, "Ga": 13.4}}, "structure": {"cell": {"a": 4.093, "b": 12.291, "c": 3.015}, "sites": [["Cu", "2a", 0, 0, 0], ["Cu", "4i", 0, 0.3339, 0], ["Zn", "4j", 0, 0.1686, 0.5], ["Ga", "2c", 0.5, 0, 0.5]], "relaxed_in": "r²SCAN", "starting_structure": "a calculated one from the Alexandria database"}, "ground_state": {"method": "r²SCAN", "program": "our DFT code", "energy_above_hull_meV_per_atom": 28, "magnetic_order": "none"}, "run_times": {"this_property": ["Our DFT code, r²SCAN single point with Bader charges (6 atoms, 1,056 k-points): 36 s on 4 vCPUs (AMD EPYC)."]}}